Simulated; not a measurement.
{"formula": "K2MnP2O7", "space_group": "P2_1/c", "property": "effective masses", "method": {"name": "r²SCAN+U without spin–orbit coupling or phonons, as the bare bands' conductivity masses, averaged over each edge's carriers at 300 K", "program": "The DFT code and BoltzTraP2 26.3.1"}, "notes": ["A carrier's mass is the harmonic mean over directions.", "The distance to the next band is the least at one k-point, among the states within 0.1 eV of the edge.", "The moments are held in their order, which a real crystal may have lost at 300 K. Another order, even of nearly the same energy, can halve or double a heavy mass.", "Values are capped at 50 mₑ. A heavier mass is only rough, and the interpolation's noise can make it far too light.", "These masses can depend strongly on the U, and with the same U two codes differed by a quarter in one of our tests. Real carriers in such a crystal may hop as small polarons, which are left out.", "Coordinates of k are in the reciprocal axes of the conventional cell.", "The remaining notes are on the crystal's structure and ground state.", "In our tests on oxides of divalent Mn or Ni, the gap in r²SCAN with a U was mostly too narrow, by up to 1.8 eV.", "r²SCAN+U can choose the wrong magnetic order, or give one to a crystal that really has none."], "caution": "Some of these results are doubtful; see the notes after them.", "values": {"electron_mass_mₑ": 0.52, "electron_masses_by_direction_mₑ": {"at 4° from the normal to the ab plane": 0.51, "along b": 0.52, "at 4° from a": 0.53}, "electron_density_of_states_mass_mₑ": 0.51, "effective_density_of_conduction_states_at_300_K_per_cm3": 9.3e+18, "conduction_bottom_at": "Γ", "distance_to_the_next_conduction_band_of_its_spin_eV": 0.66, "hole_mass_mₑ": 24, "hole_masses_by_direction_mₑ": {"along c": 11, "along b": 34, "normal to the bc plane": "over 50"}, "hole_density_of_states_mass_mₑ": 16, "effective_density_of_valence_states_at_300_K_per_cm3": 1.6e+21, "valence_top_at": "zone-boundary point k = (0.5, 0, 0)", "distance_to_the_next_valence_band_of_its_spin_eV": 0.0}, "structure": {"cell": {"a": 9.573, "b": 5.532, "c": 13.832, "beta": 117.54}, "sites": [["K", "4e", 0.0063, 0.2318, 0.1352], ["K", "4e", 0.4643, 0.2249, 0.322], ["Mn", "4e", 0.2683, 0.2409, 0.5196], ["P", "4e", 0.1687, 0.7405, 0.1388], ["P", "4e", 0.3277, 0.7224, 0.3799], ["O", "4e", 0.0086, 0.2299, 0.4314], ["O", "4e", 0.1854, 0.7004, 0.7598], ["O", "4e", 0.2455, 0.5449, 0.614], ["O", "4e", 0.2508, 0.5011, 0.146], ["O", "4e", 0.283, 0.0311, 0.8984], ["O", "4e", 0.3127, 0.5898, 0.9539], ["O", "4e", 0.4789, 0.7322, 0.3699]], "relaxed_in": "r²SCAN+U (U = 1.7 eV on Mn)", "starting_structure": "a calculated one from the Materials Project"}, "ground_state": {"method": "r²SCAN+U", "program": "dft", "energy_above_hull_meV_per_atom": 0, "magnetic_order": "antiferromagnetic"}, "notes_on_the_results": {"notes": ["The valence band comes within 0.02 eV of its top at Γ too.", "Holes, whose edge lies at the zone-boundary point k = (0.5, 0, 0): 11.1 mₑ along c, 33.8 along b and 170 normal to the bc plane, with a harmonic mean of 23.9. Their band comes within 0.02 eV of that edge at Γ, where the gap counts as direct. Their density-of-states mass, with all bands and valleys, is 15.8 mₑ. At the edge's own wavevector, the next band of its spin lies 0.11 eV lower. Among the states within 0.1 eV of the edge, that vertical distance falls to zero."], "on_the_method": {"known_error": "We have no test on magnets or on bands as narrow as its holes', whose masses depend strongly on the functional and the U, and whose real carriers often hop as small polarons."}}, "run_times": {"this_property": ["r²SCAN+U single point with band energies, 6 runs (48 atoms, 80 k-points, spin-polarised): from 80 s (bands at 33 k-points) to 11 min (bands at 320 k-points) on 16 vCPUs (AMD EPYC), summing to 33 min.", "BoltzTraP2, band interpolation and Boltzmann transport (48 atoms, 12 bands, 366 irreducible k-points): 14 s on 4 vCPUs (AMD EPYC).", "Together these used 8.9 vCPU-hours."]}}